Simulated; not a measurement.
{"fragment": "HCO", "formula": "CHO", "covered_by": "Al(CH3)*, 3 in the cell, or 3.3 a nm²", "face": "CoAl(110)", "about": "Part of a network of reactions for the thermal atomic layer deposition of CoAl on itself. The slab was cut from the crystal at rev-vdW-DF2's lattice (a = 2.839 Å), and is 6.2 Å thick, with its lowest 50% of atoms held and Al and Co outermost. It's the face that NiAl and RhAl have lowest in rev-vdW-DF2, and its surface energy is 5% above that of CoAl's own lowest, (210), at the middle of the film's range of chemical potentials. In rev-vdW-DF2's tests of this slab with Cl, CO and an adatom, a finer k-mesh than the energies' moved an energy of adsorption by up to 0.02 eV (0.8%), a wider cell (where the site was the same) by 0.006 eV (0.3%), and more held layers by 0.04 eV (1.9%), where the percentages are of those energies' mean size. The clean slab has no moment in rev-vdW-DF2, but r²SCAN+rVV10 has a magnetic state that is 41 meV an atom lower, which isn't used.", "method": "Plane-wave PAW DFT in our DFT code. rev-vdW-DF2 made the structures and vibrations, from starts that learned potentials proposed, and r²SCAN+rVV10, optB88-vdW and RPBE are single points on those structures. optB88-vdW is close kin to rev-vdW-DF2, so their agreement shows little. RPBE has no dispersion, so it binds large fragments too weakly, to the slab and to each other. A star marks what is adsorbed. Energies are electronic, with no zero-point energy unless they say so. PET-MAD ran with D3 dispersion. The slab is Al32Co32, with its lowest 32 atoms held, in a cell of 0.91 nm² by 22.5 Å, with a dipole correction. Its k-mesh is 2×2 shifted for structures and 3×3 shifted for energies, which are extrapolated from a Gaussian smearing of 0.2 eV. Each energy had a search for lower electronic states. rev-vdW-DF2's also tested for a magnet, and the other methods have spin only where it found one. In a bond or a structure the slab's atoms are marked (s) and the layer's (l), and z is from the slab's highest atom under the layer alone. Atoms count as bonded within 1.22 times the sum of their covalent radii plus 0.1 Å, and hollows of different stacking aren't told apart. Wavenumbers are with the slab held still, so by the reduced mass the stretch of a bond to one of its atoms is too low, by up to about half where that atom is much the lighter. The layer is held still too, so the stretch of a heavy atom's bond to one of its light atoms can be several times too low. The layer's copies are spectators, and whatever the equation names is added to them. Every structure has that same count, which stay whole on the slab but are arranged anew, and its energy is taken against the layer alone, as its own search arranged it, which needn't be the lowest way. What is added can squeeze the spectators into the rest of a small cell, which can cost more than on a wide face at this coverage. Only a metal atom that is added, bare or in a complex, may bond to spectators, and not if one of its ligands is their like. Any other bond to one counts as another species, and so as another step. Whether such a layer would form, or last at a process's temperature, isn't tested here.", "the_layer_alone_in_rev-vdW-DF2": {"copies_by_their_bonds": {"Al to 2 Al and 2 Co": 3}}, "known_errors": ["Against 9 binding energies of H, O and small molecules on Ru, Rh and Ir, derived from measurements, the mean absolute error was 0.33 eV (29% of the mean size) in rev-vdW-DF2, 0.49 (43%) in r²SCAN+rVV10, 0.33 (29%) in optB88-vdW and 0.29 (25%) in RPBE. In rev-vdW-DF2, all of them were too strong. RPBE's error is mostly that of NH₃ and two alkanes, which it binds too weakly or not at all. In rev-vdW-DF2, 7 differences between them of over 0.2 eV (0.61 on average) were 25% off, and 100% had the right sign. So rev-vdW-DF2 missed our pass mark (0.2 eV and 25%, with differences under 50% off and 85% right in sign). Trends between faces are barely tested. No measured case had a halogen, a precursor or a large ligand, or was on Mo or a compound.", "That check is of clean faces. Among spectators only two values were checked, water's binding among O on Ru and CO's barrier to burning among O on Rh (with 0.44 of a layer, against the measured 0.5), and the mean absolute error was 0.18 eV (20% of the mean size) in rev-vdW-DF2, 0.33 (37%) in r²SCAN+rVV10, 0.18 (21%) in optB88-vdW and 0.27 (30%) in RPBE. These are too few for a pass.", "A lower arrangement may exist. A fragment that is no step's reactant has seldom had such a start.", "Of 161 random states and tops on covered faces, a search twice as long from another seed found one lower by over 0.1 eV for 29 (18%), by 1.12 eV at most, and only a higher one for 25. It found one for 1 of the 2 that had none.", "In 14 random cases with no spin in the narrower cells, VASP's r²SCAN+rVV10 gave the saddles' heights over their two ends within 0.008 eV of this program's on average (1.0% of their mean size), and 0.04 eV at worst."], "search": "The learned potential PET-MAD relaxed 72 starts, and then 32 changes to the lowest. Some were set aside, as it bonded to a spectator (12 starts); it broke up (6 starts); a spectator broke up (2 starts). Another learned potential relaxed the lowest again. DFT relaxed 5 of the proposed structures.", "reaction": "CH4(g) + H2O(g) → HCO* + 2.5 H2(g)", "its_energy_eV": {"covered": {"rev-vdW-DF2": 0.83, "r²SCAN+rVV10": 0.83, "optB88-vdW": 0.81, "RPBE": 1.64, "range": "0.83 eV, 81% of their mean size (0.02 eV without RPBE)", "signs": "agree"}, "clean": {"rev-vdW-DF2": 0.85, "r²SCAN+rVV10": 0.87, "optB88-vdW": 0.82, "RPBE": 1.6}}, "rise_from_the_clean_face_eV": {"rev-vdW-DF2": -0.02, "r²SCAN+rVV10": -0.04, "optB88-vdW": -0.02, "RPBE": 0.04, "range": "0.08 eV, of values near zero (0.02 eV without RPBE)", "signs": "differ, but only by RPBE's"}, "in_rev-vdW-DF2": {"bonded": "C to 2 Al and 2 Co; O to 1 Al and 1 Co", "bonded_on_the_clean_face": "C to 2 Al and 2 Co; O to 1 Al and 1 Co", "bonds_to_the_slab_Å": {"C1–Co(s)": [1.86, 2.1], "C1–Al(s)": [2.49, 2.52], "O3–Al(s)": [1.94], "O3–Co(s)": [2.06]}, "own_bonds_Å": {"C1–H2": 1.11, "C1–O3": 1.37}, "bader_charge_e": -1.11, "bader_charges_e": {"C1": 0.08, "H2": 0.03, "O3": -1.22}, "work_function_eV": {"the_layer_alone": 4.45, "with_it": 4.39}, "wavenumbers_cm-1": "211 229 313 386 559 768 1016 1234 2875", "to_the_nearest_spectators_Å": ["O3–Al(l) 3.13", "O3–Al(l) 3.83", "O3–Al(l) 5.15"], "structure_Å": "C1 0.00 0.00 1.26; H2 0.49 -0.37 2.18; O3 -0.40 1.30 1.43; Al(s) -1.57 1.41 -0.11; Al(s) 1.83 -1.00 -0.09; Co(s) 0.94 1.25 -0.14; Co(s) -0.64 -0.91 -0.23; Al(l) -3.30 2.45 1.74; Al(l) -1.42 4.98 1.73; Al(l) 3.32 4.84 1.70"}, "run_times": ["a search for a fragment's layers with the learned potential PET-MAD (119 atoms): 3,109 s on 16 vCPUs (AMD EPYC).", "anneals by molecular dynamics, and relaxations with a learned potential, and not DFT (79 atoms): 119 s on one shared H100.", "relaxations with a learned potential, and not DFT, 2 runs (79 to 82 atoms): 1 to 2 s each on one shared H100.", "rev-vdW-DF2 relaxation of a slab in our DFT code, 9 runs (79 to 82 atoms): 53 to 177 s each on 16 vCPUs (AMD EPYC, Intel Xeon).", "rev-vdW-DF2 single point on a slab in our DFT code, with a search for lower electronic states, 5 runs (79 to 82 atoms): 38 to 933 s each on 16 vCPUs (AMD EPYC, Intel Xeon).", "a search for a fragment's poses with the learned potential PET-MAD (67 atoms): 162 s on 16 vCPUs (AMD EPYC).", "a search for a fragment's poses among spectators with the learned potential PET-MAD (82 atoms): 482 s on 16 vCPUs (Intel Xeon).", "r²SCAN+rVV10 single point on a slab in our DFT code, with a search for lower electronic states, 2 runs (79 to 82 atoms): 94 to 208 s each on 16 vCPUs (Intel Xeon).", "optB88-vdW single point on a slab in our DFT code, with a search for lower electronic states, 2 runs (79 to 82 atoms): 40 to 91 s each on 16 vCPUs (AMD EPYC, Intel Xeon).", "RPBE single point on a slab in our DFT code, with a search for lower electronic states, 2 runs (79 to 82 atoms): 18 to 20 s each on 16 vCPUs (AMD EPYC).", "rev-vdW-DF2 force constants of an adsorbate by finite differences in our DFT code (82 atoms): 399 s on 16 vCPUs (Intel Xeon)."]}